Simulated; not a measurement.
{"formula": "ZrTaCo2Ir2Zn2", "space_group": "P-4m2", "property": "orbital make-up of the electronic states", "method": {"name": "r²SCAN, with Löwdin's projections of the states", "program": "our DFT code", "known_error": "In our tests on 61 crystals, our DFT code and VASP agreed within 0.05 eV on a centre and 1 point on a share nine times in ten, but another choice of orbitals often changes a share by 10 to 60% of itself, and typically moves a centre by 0.1 eV, or by 0.3 for an early metal's d and 0.7 for a metal's p."}, "notes": ["Our DFT code projects the states on free atoms' orbitals, made orthogonal by Löwdin's method, and our own script averages over energy, so counts and shares are approximate.", "A shell's centre is the mean energy of the middle 80% of its filled states, over all its element's atoms, and its marks are the means around their 10% and 90% points. Its count includes its share of the bonds, so a formally empty shell has one too.", "In our tests against measurement (in arXiv:1505.05245 and arXiv:2007.11150), r²SCAN put the d states of Zn and Cd 1.6 to 3.2 eV too high.", "Energies are from the Fermi level, and states are counted down to −12 eV, or −17 for Zr 4d, Ta 5d and Zn 3d. A shell may have gaps between its marks, so its centre is a mean and needn't be a level. Weight in a distant band can pull a mark far out, and the centre too.", "Densities of states are of both spins, and are converged to about 5%, except beside narrow peaks and in dips. Those at the Fermi level are averaged over about 0.1 eV, so beside a steep edge they take in its tail.", "The rest of the states lies in shells that aren't named, such as most elements' outer s, or in no orbital, as between the atoms. Most metals' empty p shells aren't projected on, so their neighbours' counts and shares take in part of that weight.", "These states are calculated without spin–orbit coupling, which would split Ir 5d and Ta 5d.", "The remaining notes are on the crystal's structure and ground state.", "r²SCAN puts the magnetic metals Cr, Fe and Co too low in energy beside many of their compounds, so one that has been made can seem unstable, most of all where that element is among its competing phases.", "r²SCAN can give a metal moments that are too large, or that the real one lacks, and can choose the wrong order."], "structure": {"cell": {"a": 4.346, "c": 6.149}, "sites": [["Zr", "1a", 0, 0, 0], ["Ta", "1c", 0.5, 0.5, 0.5], ["Co", "2g", 0, 0.5, 0.2597], ["Ir", "2g", 0, 0.5, 0.7391], ["Zn", "1b", 0.5, 0.5, 0], ["Zn", "1d", 0, 0, 0.5]], "relaxed_in": "r²SCAN", "starting_structure": "a calculated one from the Open Quantum Materials Database"}, "values": {"filled_shells": {"Zr 4d": {"electrons_per_atom": 3.3, "centre_eV": -2.78, "lower_mark_eV": -5.7, "upper_mark_eV": -0.7}, "Ta 5d": {"electrons_per_atom": 4.1, "centre_eV": -3.17, "lower_mark_eV": -5.8, "upper_mark_eV": -0.8}, "Co 3d": {"electrons_per_atom": 7.9, "centre_eV": -1.95, "lower_mark_eV": -3.7, "upper_mark_eV": -0.8}, "Ir 5d": {"electrons_per_atom": 8.1, "centre_eV": -3.12, "lower_mark_eV": -5.3, "upper_mark_eV": -1.3}, "Zn 3d": {"electrons_per_atom": 9.9, "centre_eV": -7.07, "lower_mark_eV": -7.3, "upper_mark_eV": -6.3}}, "states_at_the_fermi_level_per_eV_per_atom": 0.28, "mean_states_per_eV_per_atom_in_ranges_from_the_fermi_level": {"−1.5 to 0 eV": 0.94, "−0.3 to 0 eV": 0.39, "0 to 0.3 eV": 0.26, "0 to 1.5 eV": 0.36}, "shares_at_the_fermi_level_percent": {"Co 3d": 23, "Ir 5d": 19, "Ta 5d": 16, "Zr 4d": 15, "Zn 3d": 1, "the rest": 26}, "states_at_the_fermi_level_per_eV_per_atom_of_its_element": {"Zr 4d": 0.33, "Ta 5d": 0.36, "Co 3d": 0.25, "Ir 5d": 0.22, "Zn 3d": 0.009}}, "ground_state": {"method": "r²SCAN", "program": "our DFT code", "energy_above_hull_meV_per_atom": 38, "magnetic_order": "antiferromagnetic"}, "notes_on_the_results": {"notes": ["Within 1.5 eV of the Fermi level the density of states, per eV and atom and averaged over about 0.1 eV, is highest (1.50) at −1.15 eV. Within 1.5 eV of the Fermi level it is lowest (0.19) at +1.20 eV."]}, "run_times": {"this_property": ["Our DFT code, r²SCAN single point with density of states (8 atoms, 384 k-points, 2,475-point k-mesh for the density of states, spin-polarised): 90 s on 16 vCPUs (AMD EPYC)."]}}